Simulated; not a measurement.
{"material": "A free film of polar orthorhombic (Pca2₁) ZrO2 with (011) faces, 8 layers of cations thick, in a 1×2 cell, at its crystal's own lattice, with 3 × (OH⁻ added on the polarisation's positive face and H⁺ added on its negative one) in the cell", "series": ["A free film of polar orthorhombic (Pca2₁) ZrO2 with (011) faces, 8 layers of cations thick, in a 1×2 cell, at its crystal's own lattice. What changes is what cancels the polarisation's bound charge.", "A free film of a compound in the phase polar orthorhombic (Pca2₁) with (011) faces, 8 layers of cations thick, in a 1×2 cell, at its crystal's own lattice, with 3 × (OH⁻ added on the polarisation's positive face and H⁺ added on its negative one) in the cell. What changes is the compound.", "A free film of polar orthorhombic (Pca2₁) ZrO2 with (011) faces, 8 layers of cations thick, in a 1×2 cell, at its crystal's own lattice, with n × (OH⁻ added on the polarisation's positive face and H⁺ added on its negative one) in the cell. What changes is the number n."], "method": "Plane-wave PAW DFT in VASP 6.6.1, with static nuclei and a 600 eV cutoff, on a neutral periodic film of Zr32O67H6 with 14 Å of vacuum and a dipole correction. It was cut from the crystal's r²SCAN+rVV10 structure (indexed on a cell of 5.273, 5.062 and 5.085 Å at 90.0°, 90.0° and 90.0°), with a face of 5.273 × 14.350 Å at 90.0°. Energies are on a 2×1 k-mesh that is shifted off Γ. Levels are on a 2×1 one with Γ, which can miss a band's edge, and so are HSE06's energies, as differences from r²SCAN+rVV10's. One-shot HSE06 is HSE06's energy and levels on r²SCAN+rVV10's orbitals, without self-consistency. There is no vibrational energy, substrate or electrode. The learned potential PET-MAD, with an electrostatic term of ours, relaxed 1147 arrangements of a face on 1 cut of the crystal, with the inside held, and then 77 whole films. It also relaxed 13 starts made from the forms that like films take at another thickness or strain, in a smaller cell or in a like compound. With steps from PET-MAD, r²SCAN+rVV10 relaxed 8 structures, and this is the lowest that keeps the phase. The others ended +0.00, +0.01, +0.05, -0.12, +1.02, +1.18 and +1.35 eV from it. No larger cell was searched, and no other phase unless this film or a like one fell into it. Its cations were cut only as they can be in the face's smallest cell. Every atom was free, with no symmetry. The other functionals' values are single points on that structure and on its crystal's. By our own marks, a film keeps its phase if at most a twentieth of its middle layers' bonds break, as few are new, and as vectors they lie within 0.35 Å of the crystal's on average. A bond that moves by over 1.2 Å counts as broken.", "known_errors": ["We have no measured energy for this sort of ending.", "The crystals' ionisation energies in HSE06, one-shot or self-consistent, against 9 from photoemission on oxides and GaN: 7% off on average (our mark is 10%), and 3 are too large in size; the changes between them are 71% off (mark 50%), and 24 of 27 go the right way. This missed our marks.", "A search with twice the effort, from another seed, found a lower form, by over 0.02 J/m², in 3 of 34 films with an ending or moved ions that keep their phase. The largest gain was 0.09 J/m², or 8% of their mean surface energy.", "The records give the forms so found, but a film with no such start may have missed as much.", "With hydrogen on the faces, the levels depend on which of several nearly tied arrangements is lowest. In 33 of our first 94 watered films with several forms, those within 0.1 eV of each other differed by over 0.5 eV in the vacuum's step, and by up to 1.9 eV, or 30% of an ionisation energy.", "In PBEsol, Quantum ESPRESSO's energies for each area differ from VASP's by 1.1% on average, in 82 of our bare films.", "On average over the 319 of our bare ZrO2 films that had both, one-shot HSE06 differs from self-consistent HSE06 by 0.2% in the energy for each area, +0.05 eV (+0.6%) in the ionisation energy and +0.12 eV (+2.4%) in the gap."], "doubts": ["Some of these results are doubtful; see the notes after them."], "thickness_at_the_crystal's_density_nm": 1.43, "r²SCAN+rVV10_phase": "Of the 162 bonds that its middle has as cut, it has broken 6, and it has made 5 new. As vectors they lie 0.26 Å from the crystal's. The coordination there is 6.8. So it keeps its phase. It is only metastable, as another film that was found lies 0.12 eV a cell (4 meV per cation) lower in r²SCAN+rVV10, at the same lattice. Of the 162 bonds that that one's middle has as cut, it has broken 25, and it has made 10 new. As vectors they lie 0.37 Å from the crystal's. The coordination there is 6.7. So it has left its phase, as it was cut. Of the compound's crystals that we calculated, each turned and strained to fit, the nearest to its middle is antipolar orthorhombic (Pbca), with the atoms a root-mean-square 0.16 Å off, and the next is polar orthorhombic (Pca2₁), at 0.44 Å. That is no close fit.", "energies": {"about": "The film's energy over that of its crystal and the gases, for the area of its two faces, so it's their mean. The cell takes up 3 H2O, as free molecules at 0 K.", "excess_energy_J_per_m2": {"r²SCAN+rVV10": 1.114, "r²SCAN": 0.934, "PBEsol": 0.86, "LDA": 0.967, "one-shot HSE06": 0.892, "spread_as_percent_of_the_main_value": 23}, "the_compound's_usual_phase": "monoclinic (P2₁/c)", "the_film's_energy_over_that_phase's_crystal_and_the_gases_meV_per_cation": {"r²SCAN+rVV10": 363.7, "r²SCAN": 325.6, "PBEsol": 306.0, "LDA": 325.4, "one-shot HSE06": 325.7}, "its_own_crystal's_part_of_that_meV_per_cation": {"r²SCAN+rVV10": 34.8, "r²SCAN": 50.0, "PBEsol": 52.3, "LDA": 40.1, "one-shot HSE06": 62.4}, "energy_of_the_change_from_the_bare_film_eV": {"for": "each pair of charges", "r²SCAN+rVV10": -2.591, "r²SCAN": -2.382, "PBEsol": -2.247, "LDA": -2.63, "one-shot HSE06": -2.126, "methods_agree_on_the_sign": "yes"}}, "r²SCAN+rVV10_stress": {"about": "The film's stress beyond its crystal's, as the mean of its two faces. It's positive where a face would shrink, and x is along the cell's first axis.", "excess_stress_N_per_m": {"xx": -0.73, "yy": 4.04, "xy": -0.16}}, "r²SCAN+rVV10_polarisation": {"the_crystal's_bound_charge_by_formal_charges": "1.82 e on each face of the cell (39 μC/cm²), positive on the bottom", "opposite_charge_of_the_moved_ions_e": 3}, "levels_eV": {"the_top's_vacuum_over_the_bottom's": {"r²SCAN+rVV10": 0.03, "r²SCAN": 0.03, "PBEsol": 0.07, "LDA": 0.08}, "about_the_edges": "Against the vacuum beside each face. The film's own edges are its last filled and first empty levels, wherever in the film they lie. The crystal's edges are those of the bulk, placed by the mean potential at the middle layers' cations, so they leave out surface states and confinement.", "the_film's_own_edges": {"r²SCAN+rVV10": {"top": {"ionisation_energy": 6.4, "electron_affinity": 2.56}, "bottom": {"ionisation_energy": 6.37, "electron_affinity": 2.53}, "gap": 3.84}, "one-shot HSE06": {"top": {"ionisation_energy": 7.11, "electron_affinity": 2.12}, "bottom": {"ionisation_energy": 7.08, "electron_affinity": 2.09}, "gap": 4.99}}, "the_crystal's_edges": {"r²SCAN+rVV10": {"top": {"ionisation_energy": 6.62, "electron_affinity": 2.24}, "bottom": {"ionisation_energy": 6.6, "electron_affinity": 2.21}, "gap": 4.38}, "one-shot HSE06": {"top": {"ionisation_energy": 7.37, "electron_affinity": 1.76}, "bottom": {"ionisation_energy": 7.34, "electron_affinity": 1.74}, "gap": 5.61}}, "change_in_the_crystal's_ionisation_energy_from_the_bare_film_as_the_faces'_mean": {"r²SCAN+rVV10": 0.42, "one-shot HSE06": 0.42, "methods_agree_on_the_sign": "yes"}}, "r²SCAN+rVV10_structure": {"about": "Coordinations are Hoppe's effective ones, with their weighted bond lengths. An anion's charge is Bader's, with its hydrogens'. A face's anions are those down to 1.2 Å under its outer layer of cations.", "space_group_within_0.05_A": "P1", "its_cut_leaves_two_like_faces": false, "the_crystal": {"coordination": 6.8, "bond_A": 2.148, "bader_charge_e": 2.68, "anions": ["8 O on 3 cations at 2.12 Å, -1.33 e", "8 O on 4 cations at 2.19 Å, -1.35 e"]}, "layers_of_cations_from_the_top": {"coordination": [5.3, 6.5, 6.6, 6.9, 6.9, 6.7, 6.8, 5.4], "bond_A": [2.081, 2.143, 2.148, 2.16, 2.164, 2.154, 2.152, 2.086], "bader_charge_e": [2.62, 2.67, 2.67, 2.68, 2.68, 2.68, 2.68, 2.62]}, "spacings_between_them_A": [1.679, 1.834, 1.774, 1.768, 1.729, 1.907, 1.53], "their_changes_from_the_crystal's_percent": [-6.4, 2.2, -1.1, -1.4, -3.6, 6.3, -14.7], "each_face's_anions_and_any_foreign_ones_inside": {"top": ["1 O on 2 cations at 2.04 Å, -1.33 e", "6 O on 3 cations at 2.12 Å, -1.32 e", "1 OH on 1 cation at 2.04 Å, -0.66 e", "2 OH on 2 cations at 2.24 Å, -0.71 e"], "bottom": ["1 O on 2 cations at 2.03 Å, -1.30 e", "6 O on 3 cations at 2.13 Å, -1.31 e", "1 OH on 1 cation at 1.96 Å, -0.65 e", "2 OH on 2 cations at 2.21 Å, -0.72 e"]}, "cell_A": [[5.273, 0.0, 0.0], [0.0, 14.35, 0.0], [0.0, 0.0, 30.6]], "fractional_positions": {"H": "0.8149 0.6386 0.7714; 0.8057 0.4901 0.7402; 0.1778 0.4622 0.7350; 0.5665 0.7886 0.2847; 0.5112 0.4103 0.2774; 0.1389 0.9379 0.2286", "O": "0.6881 0.5917 0.7658; 0.5207 0.9845 0.7331; 0.3609 0.4729 0.7330; 0.2629 0.7507 0.7205; 0.8505 0.4407 0.7190; 0.2769 0.2429 0.7167; 0.7350 0.7404 0.7079; 0.7459 0.2238 0.7075; 0.1186 0.6060 0.6781; 0.1311 0.0971 0.6761; 0.2085 0.8837 0.6622; 0.6285 0.5736 0.6595; 0.2226 0.3750 0.6590; 0.6394 0.0716 0.6530; 0.7269 0.8722 0.6506; 0.7329 0.3566 0.6486; 0.3749 0.7366 0.6237; 0.3705 0.2317 0.6187; 0.8710 0.6963 0.6031; 0.2591 0.5066 0.6017; 0.8787 0.1930 0.6001; 0.2595 0.0084 0.5975; 0.7559 0.4860 0.5912; 0.7578 0.9842 0.5839; 0.1082 0.8551 0.5670; 0.1227 0.3604 0.5597; 0.6079 0.8043 0.5441; 0.2333 0.6350 0.5426; 0.6236 0.3187 0.5426; 0.2516 0.1347 0.5394; 0.7382 0.6131 0.5328; 0.7419 0.1122 0.5284; 0.4036 0.9665 0.5155; 0.3720 0.4856 0.5041; 0.9082 0.9050 0.4880; 0.8675 0.4501 0.4847; 0.2430 0.2593 0.4823; 0.2651 0.7594 0.4819; 0.7583 0.2373 0.4724; 0.7480 0.7341 0.4713; 0.1005 0.0706 0.4650; 0.1239 0.6122 0.4448; 0.6013 0.0162 0.4400; 0.2528 0.3885 0.4265; 0.6116 0.5680 0.4247; 0.2460 0.8825 0.4197; 0.7368 0.3640 0.4162; 0.3808 0.1837 0.4106; 0.7540 0.8583 0.4078; 0.8791 0.1383 0.3890; 0.8485 0.6895 0.3733; 0.3177 0.7348 0.3711; 0.2358 0.5131 0.3655; 0.2498 0.0120 0.3616; 0.1192 0.3089 0.3575; 0.7642 0.4858 0.3559; 0.7298 0.9887 0.3484; 0.6221 0.2692 0.3385; 0.1756 0.8653 0.3132; 0.6758 0.8070 0.3083; 0.2364 0.1489 0.3062; 0.3980 0.4331 0.2998; 0.2723 0.6292 0.2997; 0.7918 0.6150 0.2975; 0.7617 0.1286 0.2953; 0.9157 0.3818 0.2757; 0.0485 0.9883 0.2419", "Zr": "0.4680 0.6258 0.7134; 0.4757 0.1146 0.7067; 0.4992 0.8568 0.7052; 0.5189 0.3499 0.7047; 0.0160 0.7453 0.6598; 0.0231 0.2417 0.6588; 0.9609 0.4900 0.6510; 0.9679 0.9911 0.6408; 0.4563 0.3727 0.5961; 0.5283 0.6211 0.5936; 0.4614 0.8736 0.5932; 0.5340 0.1184 0.5879; 0.0297 0.5035 0.5398; 0.9628 0.7457 0.5340; 0.9695 0.2405 0.5332; 0.0384 0.9993 0.5319; 0.4680 0.6247 0.4806; 0.5294 0.3675 0.4769; 0.4635 0.1240 0.4768; 0.5380 0.8724 0.4735; 0.0299 0.7559 0.4256; 0.0323 0.2503 0.4216; 0.9597 0.4964 0.4193; 0.9561 0.9960 0.4152; 0.4638 0.3822 0.3671; 0.4579 0.8832 0.3601; 0.5258 0.1252 0.3540; 0.5362 0.6127 0.3511; 0.0315 0.7317 0.3187; 0.0299 0.5008 0.3055; 0.9524 0.2553 0.3049; 0.0235 0.0262 0.3034"}}, "notes_on_the_results": {"doubts": ["By formal charges, the crystal's polarisation and any moved ions leave over 11 μC/cm² on each face. So its energy and stress include those of the field and the changed polarisation throughout it, and aren't its faces' own.", "The bare film that its change counts from is only metastable, 0.37 J/m² over one that has left the phase, in r²SCAN+rVV10.", "It seems to have split into two opposed polar domains, so no shift is given.", "No barrier towards the lower film was calculated, so this one may only rest on a shoulder on the way there."]}, "run_times": ["a crystal's r²SCAN+rVV10 relaxation in VASP, with steps from PET-MAD, 10 runs (12 to 24 atoms): 274 to 1,537 s each on 16 vCPUs (AMD EPYC, Intel Xeon).", "a search of the faces with the learned potential PET-MAD, 5 runs (48 to 105 atoms): 338 to 1,516 s each on 16 vCPUs (AMD EPYC, Intel Xeon).", "a film's r²SCAN+rVV10 relaxation in VASP, with steps from PET-MAD, 12 runs (105 atoms): 773 to 2,466 s each on 32 vCPUs (AMD EPYC, Intel Xeon).", "relaxations with the learned potential PET-MAD, 4 runs (48 to 105 atoms): 53 to 184 s each on 8 vCPUs (AMD EPYC, Intel Xeon).", "a film's single points in VASP, in r²SCAN+rVV10, r²SCAN, PBEsol and the LDA, with Bader's charges by critic2 (105 atoms): 5,738 s on 32 vCPUs (Intel Xeon).", "a film's one-shot HSE06 single point in VASP, after one in r²SCAN+rVV10 (105 atoms): 1,478 s on 32 vCPUs (AMD EPYC).", "a crystal's single points in VASP, in r²SCAN+rVV10, r²SCAN, PBEsol and the LDA, with Bader's charges by critic2, 3 runs (12 to 24 atoms): 179 to 378 s each on 16 vCPUs (AMD EPYC).", "a crystal's one-shot HSE06 single point in VASP, after one in r²SCAN+rVV10 (24 atoms): 203 s on 16 vCPUs (AMD EPYC).", "a crystal's one-shot HSE06 single point in VASP, after one in r²SCAN+rVV10, 3 runs (12 atoms): 171 to 197 s each on 8 vCPUs (AMD EPYC).", "a film's r²SCAN+rVV10 relaxation in VASP, with steps from PET-MAD, 6 runs (48 atoms): 607 to 2,291 s each on 16 vCPUs (AMD EPYC, Intel Xeon).", "a film's single points in VASP, in r²SCAN+rVV10, r²SCAN, PBEsol and the LDA, with Bader's charges by critic2 (48 atoms): 622 s on 16 vCPUs (Intel Xeon).", "a film's one-shot HSE06 single point in VASP, after one in r²SCAN+rVV10 (48 atoms): 748 s on 16 vCPUs (AMD EPYC).", "a film's HSE06 single point in VASP, after one in r²SCAN+rVV10 (48 atoms): 6,086 s on 32 vCPUs (AMD EPYC).", "a crystal's single points in VASP, in r²SCAN+rVV10, r²SCAN, PBEsol and the LDA, with Bader's charges by critic2 (12 atoms): 174 s on 8 vCPUs (AMD EPYC).", "a crystal's HSE06 single point in VASP, after one in r²SCAN+rVV10 (12 atoms): 850 s on 32 vCPUs (AMD EPYC).", "a crystal's r²SCAN+rVV10 relaxation in VASP, with steps from PET-MAD, 2 runs (12 atoms): 330 to 446 s each on 8 vCPUs (Intel Xeon).", "a molecule's r²SCAN+rVV10 relaxation in VASP, and its single points in the other functionals (3 atoms): 457 s on 16 vCPUs (AMD EPYC)."]}